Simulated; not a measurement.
{"formula": "TlV2S4", "space_group": "Imm2", "property": "relaxed structure and formation energy", "method": {"name": "r²SCAN", "program": "our DFT code", "known_error": "On compounds other than oxides and halides in our tests, it missed measured formation enthalpies by 0.06 eV per atom and volumes by 1.6% on average. Its competing phases and elements may have used any of our builds. Put on one zero, their energies agreed within 0.13 meV per atom in nine of ten, but about one magnetic run in fifty ended in another state."}, "notes": ["A learned potential took the relaxation's first steps, and DFT finished it. No distortion of lower symmetry was looked for, except any that an order of spins or orbitals brings, so the crystal may be unstable against one.", "The values with spin–orbit coupling rest on a further run, with no atom moved and the spins started along c. All the others leave it out. In our tests on six compounds, our DFT code and VASP differed by 0.01 eV per atom on average in the coupling's effect on the formation energy.", "The hull is built from a list of measured and predicted phases of these elements, in the same method. Most of those were relaxed by a learned potential and then loosely by DFT, which in a few left the potential's cell as it was.", "In our tests the cohesive energies of 22 transition metals missed by 0.4 eV per atom on average, and a compound carries its elements' errors in proportion.", "Without spin–orbit coupling, which lowers free atoms of Tl, Pb, Bi and Po, the cohesive energy is too high.", "A label such as S1 counts that element's sites, in the structure's order.", "The formation energy is relative to hcp Tl, bcc V and orthorhombic S₈.", "Our list of phases has no other structure of this formula, so none was compared.", "Its gap is called direct or indirect in the zone of the magnetic cell, which is twice as large as the crystal's primitive cell and folds its bands.", "Its two gaps alone don't show whether spin–orbit coupling has inverted the bands.", "r²SCAN can choose the wrong magnetic order, or give one to a crystal that really has none."], "caution": "Some of these results are doubtful; see the notes after them.", "values": {"formation_energy_eV_per_atom": -0.994, "energy_above_hull_meV_per_atom": 31, "cohesive_energy_eV_per_atom": 4.31, "band_gap_eV": 0.14, "gap_is_direct": false, "least_direct_gap_eV": 0.48, "density_g_per_cm3": 4.91, "volume_Å3_per_atom": 21.0, "magnetic_order": "antiferromagnetic", "kind_of_order_is_decided_in_this_method": true, "net_moment_μB_per_formula_unit": 0.0, "formation_energy_with_spin_orbit_eV_per_atom": -0.973, "band_gap_with_spin_orbit_eV": 0.08, "dimensions_of_bonding": 3, "is_polar": true, "nearest_neighbours_Å": {"V–S": 2.36, "Tl–S": 3.14}, "neighbours": {"Tl": "6 S (2 at 3.14 and 4 at 3.21 Å) and 2 Tl at 3.27 Å", "V": "6 S (1 at 2.36, 1 at 2.37 and 4 at 2.38 Å) and 6 V (4 at 3.24 and 2 at 3.27 Å) [VS₆ trigonal prism]", "S1": "3 V (1 at 2.37 and 2 at 2.38 Å) and 1 Tl at 3.14 Å", "S2": "3 V (1 at 2.36 and 2 at 2.38 Å) and 2 Tl at 3.21 Å"}, "lowest_mixture_of_other_formulas": [{"formula": "V5S8", "space_group": "C2/m", "share_of_atoms": 0.619, "formation_energy_eV_per_atom": -1.2, "structure_is_from": "the Materials Project"}, {"formula": "Tl3VS4", "space_group": "I-43m", "share_of_atoms": 0.381, "formation_energy_eV_per_atom": -0.739, "structure_is_from": "the Materials Project"}], "energy_above_that_mixture_meV_per_atom": 31}, "structure": {"cell": {"a": 3.266, "b": 16.091, "c": 5.594}, "sites": [["Tl", "2a", 0, 0, 0], ["V", "4d", 0, 0.25, 0.0113], ["S", "4d", 0, 0.1595, 0.677], ["S", "4d", 0, 0.3401, 0.679]], "relaxed_in": "r²SCAN", "before_relaxation": {"source": "a calculated one, made by putting other elements into a structure from the Materials Project or the Crystallography Open Database and relaxing it with the learned potential PET-OMat", "space_group": "Imm2", "cell": {"a": 3.269, "b": 16.178, "c": 5.53}, "sites": [["Tl", "2a", 0, 0, 0], ["V", "4d", 0, 0.2499, 0.0141], ["S", "4d", 0, 0.1594, 0.6787], ["S", "4d", 0, 0.34, 0.6799]]}}, "notes_on_the_results": {"notes": ["Through its 6 S, Tl shares faces with 2 V, edges with 2 Tl, and corners with 12 V. Through its 6 S, V shares a face with 1 Tl, edges with 6 V, and corners with 6 Tl.", "In its magnetic order, a distortion strains the crystal by up to 0.2% and shifts atoms by up to 0.02 Å, which is averaged out in the structure that is given. Before that averaging, half of V has 6 S (1 at 2.37 and 5 at 2.38 Å) and half has 6 S (1 at 2.34, 1 at 2.36 and 4 at 2.38 Å).", "Calculated moments can open a gap as narrow as this crystal's in one that is really a metal, as r²SCAN's do in TaSe₂, though a real gap may also be wider."]}, "run_times": {"relaxation_and_ground_state": ["Our DFT code, r²SCAN single point, 6 runs (7 atoms): from 4 s (288 k-points, light settings) to 44 s (400 k-points, spin-polarised, light settings) on 4 vCPUs, summing to 1.7 min.", "Our DFT code, r²SCAN single point, 10 runs (spin-polarised, light settings): from 8 s (14 atoms, 144 k-points) to 56 s (28 atoms, 100 k-points) on 16 vCPUs, summing to 3.1 min.", "Our DFT code, r²SCAN relaxation, 12 runs (spin-polarised): from 11 s (14 atoms, 60 k-points, 7 steps) to 4.3 min (28 atoms, 240 k-points, 2 steps) on 16 vCPUs, summing to 15 min.", "Our DFT code, r²SCAN single point, 2 runs (spin-polarised, light settings): 5.3 min (14 atoms, 144 k-points) and 11 min (28 atoms, 120 k-points) on 16 vCPUs (Intel Xeon).", "Our DFT code, r²SCAN single point (7 atoms, 60 k-points, spin-polarised): 1.8 min on 4 vCPUs (Intel Xeon).", "Our DFT code, r²SCAN single point with band energies, 3 runs (14 atoms, spin-polarised): from 13 s (60 k-points, bands at 12 k-points) to 42 s (480 k-points, bands at 14 k-points) on 16 vCPUs, summing to 96 s.", "Our DFT code, r²SCAN+SOC single point with band energies, 2 runs (14 atoms, 60 k-points): 30 s (bands at 12 k-points) and 30 s (with a search for the band edges over many further k-points) on 16 vCPUs (Intel Xeon).", "Together these used 10 vCPU-hours."]}}